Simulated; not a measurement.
{"formula": "USeS", "space_group": "Pnma", "property": "plasma frequency and Fermi velocity", "method": {"name": "r²SCAN", "program": "The DFT code and BoltzTraP2 26.3.1", "known_error": "In our tests on 28 metals, its plasma frequencies missed the measured ones by 13% in the median and were mostly too high, most of all in the magnets Fe and FeSn, at 1.7 and 2.6 times the measured."}, "notes": ["In reality an actinide's 5f bands are much changed by spin–orbit coupling and by correlation, which are left out, so these figures are only a rough guide wherever those bands reach the Fermi level.", "These are the figures of the magnetic order that is given, and can change much with that order.", "The remaining notes are on the crystal's structure and ground state.", "A partly filled 5f shell has several states in r²SCAN, and a calculation can end in one that is up to 0.1 eV per atom above the lowest, with another gap and another ranking of the magnetic orders.", "The ground state's moments on uranium are the spins alone, without the orbital moments that spin–orbit coupling brings. The real moments on uranium, and their order, may be quite different, or they may vanish.", "r²SCAN puts the filled 5f levels of uranium too high and the empty ones too low, which can close a gap, and then makes its magnetic order unreliable.", "r²SCAN can give a metal moments that are too large, or that the real one lacks, and can choose the wrong order."], "caution": "Some of these results are doubtful; see the notes after them.", "structure": {"cell": {"a": 7.383, "b": 4.183, "c": 8.667}, "sites": [["U", "4c", 0.2309, 0.25, 0.1245], ["Se", "4c", 0.4698, 0.25, 0.835], ["S", "4c", 0.3563, 0.25, 0.432]], "relaxed_in": "r²SCAN", "starting_structure": "a calculated one from the Materials Project"}, "values": {"plasma_frequency_eV": null, "rms_fermi_velocity_1e5_m_per_s": null, "resistivity_times_mean_free_path_1e-16_ohm_m2": null, "spin_polarisation_of_current_percent": null}, "ground_state": {"method": "r²SCAN", "program": "dft", "energy_above_hull_meV_per_atom": 0, "magnetic_order": "ferromagnetic", "kind_of_order_is_decided_in_this_method": false}, "notes_on_the_results": {"notes": ["BoltzTraP2 interpolated the bands from 2304 irreducible k-points. The sums over the Fermi surface are at 300 K, without spin–orbit coupling. The plasma frequency is Drude's, unscreened. All electrons are taken to have one mean free path λ, which isn't calculated. Correlations that make electrons heavier are left out. The figures below failed a check, so they are only a guide, and aren't given as values.", "The plasma frequency is 0.16 eV along b, 0.16 along a and 0.10 along c, with a root mean square of 0.14. The root-mean-square velocity is 1.57 × 10⁵ m/s.", "The resistivity times λ is 3300 × 10⁻¹⁶ Ω m² along b, 3400 along a and 7900 along c, with a harmonic mean of 4200. A product of over 999 isn't given as a value, since it is only rough, and the k-mesh's noise can make it far too low.", "The mean plasma frequency is 0.14 eV for the majority spin and 0.01 eV for the minority spin, which add in squares. In these sums the two spins have 0.01 and 0.00 states per eV and atom. With one relaxation time, the current's spin polarisation is 99%, in favour of the majority spin.", "With under 0.02 states per eV and atom at the Fermi level the sums are unsure, since the k-meshes may miss or misjudge such small pockets of carriers. The valence and conduction bands overlap by next to nothing, if at all, so the number of carriers depends strongly on the temperature.", "A plasma frequency under 0.2 eV may be mostly the k-mesh's noise.", "The remaining notes are on the crystal's structure and ground state.", "Learned potentials relaxed some other structures of this formula and put them higher, and DFT didn't calculate them, so one may still be lower.", "The magnetic order is undecided, since the lowest states are too close to rank with confidence.", "The gap depends on the order: in r²SCAN and on the same k-points, another state, with opposed spins and no net moment, has a gap of 0.21 eV.", "The ground state's bands, in r²SCAN, touch or overlap only slightly, and that functional can close a real gap.", "Spin–orbit coupling takes the ground state's density of states at the Fermi level from 0.02 to 0.06 per eV per atom."]}, "run_times": {"this_property": ["r²SCAN single point with band energies, 14 runs (12 atoms, 360 k-points, spin-polarised): from 79 s (bands at 156 k-points) to 3.2 min (bands at 461 k-points) on 16 vCPUs (AMD EPYC), summing to 32 min.", "BoltzTraP2, band interpolation and Boltzmann transport, 5 runs (12 atoms, 15 bands): from 6 s (60 irreducible k-points) to 47 s (2,304 irreducible k-points) on 4 vCPUs (Intel Xeon), summing to 81 s.", "Together these used 8.7 vCPU-hours."]}}